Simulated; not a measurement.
{"formula": "Rb3Tl3MgCl8", "space_group": "R-3m", "property": "relaxed structure and formation energy", "method": {"name": "r²SCAN+rVV10", "program": "our DFT code"}, "notes": ["A learned potential took the relaxation's first steps, and DFT finished it. No distortion of lower symmetry was looked for, except any that an order of spins or orbitals brings, so the crystal may be unstable against one.", "The values with spin–orbit coupling rest on a further run, with no atom moved. All the others leave it out. In our tests on six compounds, our DFT code and VASP differed by 0.01 eV per atom on average in the coupling's effect on the formation energy.", "The hull is built from a list of measured and predicted phases of these elements, in the same method. Most of those were relaxed by a learned potential and then loosely by DFT, which in a few left the potential's cell as it was.", "Without spin–orbit coupling, which lowers free atoms of Tl, Pb, Bi and Po, the cohesive energy is too high.", "A label such as Cl1 counts that element's sites, in the structure's order.", "The formation energy is relative to bcc Rb, hcp Tl, hcp Mg and Cl₂ molecules.", "Our list of phases has no other structure of this formula, so none was compared.", "Without spin–orbit coupling, the gap in r²SCAN+rVV10 of a halide of Tl or Pb is typically about 10% too narrow.", "With spin–orbit coupling a gap in r²SCAN+rVV10 is usually too narrow, so it needn't be nearer the real one than the gap without."], "structure": {"cell": {"a": 9.043, "c": 21.652}, "sites": [["Rb", "9d", 0.5, 0, 0.5], ["Tl", "9e", 0.5, 0, 0], ["Mg", "3b", 0, 0, 0.5], ["Cl", "6c", 0, 0, 0.2513], ["Cl", "18h", 0.1332, 0.8668, 0.568]], "relaxed_in": "r²SCAN+rVV10", "before_relaxation": {"source": "a calculated one from the Alexandria database", "space_group": "R-3m", "cell": {"a": 9.208, "c": 22.13}, "sites": [["Rb", "9d", 0.5, 0, 0.5], ["Tl", "9e", 0.5, 0, 0], ["Mg", "3b", 0, 0, 0.5], ["Cl", "6c", 0, 0, 0.2511], ["Cl", "18h", 0.1323, 0.8677, 0.5676]]}}, "values": {"formation_energy_eV_per_atom": -1.811, "energy_above_hull_meV_per_atom": 57, "cohesive_energy_eV_per_atom": 3.27, "band_gap_eV": 4.16, "gap_is_direct": false, "least_direct_gap_eV": 4.18, "density_g_per_cm3": 3.82, "volume_Å3_per_atom": 34.08, "magnetic_order": "none", "formation_energy_with_spin_orbit_eV_per_atom": -1.775, "band_gap_with_spin_orbit_eV": 3.93, "least_direct_gap_with_spin_orbit_eV": 3.93, "dimensions_of_bonding": 3, "is_polar": false, "nearest_neighbours_Å": {"Mg–Cl": 2.55, "Tl–Cl": 3.16, "Rb–Cl": 3.19}, "neighbours": {"Rb": "6 Cl (2 at 3.19 and 4 at 3.26 Å) [RbCl₆ octahedron, angles 67 to 113°]", "Tl": "6 Cl (2 at 3.16 and 4 at 3.21 Å) [TlCl₆ octahedron, angles 69 to 111°]", "Mg": "6 Cl at 2.55 Å [MgCl₆ octahedron]", "Cl1": "3 Tl at 3.16 Å and 3 Rb at 3.19 Å", "Cl2": "1 Mg at 2.55 Å, 2 Tl at 3.21 Å and 2 Rb at 3.26 Å"}, "lowest_mixture_of_other_formulas": [{"formula": "Rb2MgCl4", "space_group": "I4/mmm", "share_of_atoms": 0.467, "formation_energy_eV_per_atom": -2.31, "structure_is_from": "the Materials Project"}, {"formula": "TlCl", "space_group": "Pm-3m", "share_of_atoms": 0.4, "formation_energy_eV_per_atom": -1.214, "structure_is_from": "the Materials Project"}, {"formula": "RbCl", "space_group": "Pm-3m", "share_of_atoms": 0.133, "formation_energy_eV_per_atom": -2.282, "structure_is_from": "the Materials Project"}], "energy_above_that_mixture_meV_per_atom": 57}, "notes_on_the_results": {"notes": ["Through its 6 Cl, Tl shares edges with 4 Tl and 2 Mg. Through its 6 Cl, Mg shares edges with 6 Tl. That count leaves out Rb.", "The RbCl in the mixture lies 5 meV per atom below its usual form, which is in space group Fm-3m (COD 9009736).", "No moments survive from a start with parallel spins.", "The band gap is indirect, from the zone-boundary point k = (0, 0, 1.5) to the zone-boundary point k = (0.5, 0, 0.5). The least direct gap lies at the zone-boundary point k = (0.5, 0, 0.5). Here k is in the reciprocal axes of the conventional cell."], "on_the_method": {"known_error": "On compounds with a large volume per atom in our tests, it missed measured formation enthalpies by 0.06 eV per atom and volumes by 1.7% on average. Its competing phases and elements may have used any of our builds. Put on one zero, their energies agreed within 0.13 meV per atom in nine of ten, but about one magnetic run in fifty ended in another state."}}, "run_times": {"relaxation_and_ground_state": ["The learned potential PET-MAD, first guess at the structure, which DFT may not use (15 atoms): 15 s on 4 vCPUs (AMD EPYC).", "Our DFT code, r²SCAN+rVV10 single point, 2 runs (15 atoms): 9 s (16 k-points) and 20 s (3×3×3 k-mesh, spin-polarised) on 4 vCPUs (Intel Xeon).", "Our DFT code, r²SCAN+rVV10 relaxation, 2 runs (15 atoms): 8 s (80 k-points, 2 steps) and 12 s (3×3×3 k-mesh, 5 steps) on 16 vCPUs (Intel Xeon).", "Our DFT code, r²SCAN+rVV10 single point with band energies, 2 runs (15 atoms, 3×3×3 k-mesh): 3 s (bands at 30 k-points) and 7 s (bands at 36 k-points) on 16 vCPUs.", "Our DFT code, r²SCAN+rVV10+SOC single point with band energies, 2 runs (15 atoms, 16 k-points): 14 s (bands at 8 k-points) and 15 s (with a search for the band edges over many further k-points) on 16 vCPUs (Intel Xeon).", "Together these used 19 vCPU-minutes."]}}